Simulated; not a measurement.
{"formula": "NaCuUSe3", "space_group": "Cmcm", "property": "band gap", "method": {"name": "HSE06, without phonons or spin–orbit coupling", "program": "dft", "known_error": "We have no test on such magnets, and in our tests on four magnetic dioxides of actinides HSE06 missed the measured gap by 0.3 eV on average."}, "notes": ["The least direct gap is taken within one spin.", "HSE06's band edges were sought on its k-mesh, at points where the ground state's bands lie at or near their edges, and where its own levels pointed to a narrower gap. So a place that symmetry doesn't fix is usually taken from those bands, and is only rough.", "HSE06 with spin–orbit coupling isn't set up here for magnets.", "Spin–orbit coupling, which is left out, splits a partly filled f shell, and may change this gap markedly.", "Coordinates of k are in the reciprocal axes of the conventional cell.", "The remaining notes are on the crystal's structure and ground state.", "A partly filled 5f shell has several states in r²SCAN, and a calculation can end in one that is up to 0.1 eV per atom above the lowest, with another gap and another ranking of the magnetic orders.", "The ground state's moments on uranium are the spins alone, without the orbital moments that spin–orbit coupling brings. The real moments on uranium, and their order, may be quite different, or they may vanish.", "r²SCAN puts the filled 5f levels of uranium too high and the empty ones too low, so the real gap may be much wider than r²SCAN's.", "r²SCAN can choose the wrong magnetic order, or give one to a crystal that really has none."], "caution": "The crystal's structure or ground state is in some doubt; see the notes after the results.", "structure": {"cell": {"a": 4.054, "b": 13.469, "c": 10.74}, "sites": [["Na", "4c", 0, 0.2456, 0.25], ["Cu", "4c", 0, 0.5276, 0.25], ["U", "4a", 0, 0, 0], ["Se", "4c", 0, 0.9217, 0.25], ["Se", "8f", 0, 0.3632, 0.5723]], "relaxed_in": "r²SCAN", "starting_structure": "a calculated one from the Alexandria database"}, "values": {"band_gap_eV": 1.97, "gap_type": "indirect", "valence_top_at": "Γ", "conduction_bottom_at": "near k = (0.38, 1, 0)", "least_direct_gap_eV": 2.21, "least_direct_gap_at": "near k = (0.27, 0.86, 0)", "band_gap_with_spin_orbit_eV": null}, "ground_state": {"method": "r²SCAN", "program": "dft", "energy_above_hull_meV_per_atom": 0, "band_gap_eV": 0.38, "band_gap_with_spin_orbit_eV": 0.0, "magnetic_order": "ferromagnetic", "kind_of_order_is_decided_in_this_method": false}, "notes_on_the_results": {"notes": ["Both edges belong to the majority spin.", "The remaining notes are on the crystal's structure and ground state.", "The magnetic order is undecided, since the lowest states are too close to rank with confidence.", "The gap depends on the order: in r²SCAN and on the same k-points, another state, with opposed spins and no net moment, has a gap that is 0.05 eV wider."]}, "run_times": {"this_property": ["HSE06 single point with band energies, 2 runs (12 atoms, 24 k-points, bands at 5 k-points, spin-polarised): 10 to 16 min each on 16 vCPUs (Intel Xeon).", "PBEsol+U single point, 2 runs (12 atoms, 12 k-points, spin-polarised): 24 to 67 s each on 4 vCPUs (Intel Xeon).", "PBEsol+U search for the lowest filling of the orbitals (12 atoms, 12 k-points, spin-polarised, light settings): 3.5 min on 4 vCPUs (Intel Xeon).", "Together these used 7.3 vCPU-hours."]}}